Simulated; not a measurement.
{"material": "Si₀.₈₇₅Sn₀.₁₂₅/Si₀.₄₀₆₂₅Ge₀.₅₉₃₇₅ on Si(001)", "family": "junctions of silicon, germanium and tin", "design": {"substrate": "Si", "face": "001", "first": "Si0.875Sn0.125", "second": "Si0.40625Ge0.59375"}, "junction": "Si₀.₈₇₅Sn₀.₁₂₅/Si₀.₄₀₆₂₅Ge₀.₅₉₃₇₅ on Si(001)", "substrate": "Si", "face": "001", "method": "VASP. Each layer is strained to the substrate's lattice and relaxed in r²SCAN+rVV10. Its band edges are HSE06's, plus the shift that spin–orbit coupling gives the valence edge in r²SCAN. A superlattice of the two, relaxed in r²SCAN, lines them up. An alloy's conduction edge is the centre of its lowest unfolded valley. Its valence edge comes from the centre of its cell's three top levels, split again by the standard three-band formula, with its parents' calculated splitting under this strain and the cell's own strength of spin–orbit coupling.", "check_against_measurements": {"summary": "Against 19 measured junctions on (001), the barrier for holes missed by 0.10 eV on average, which passed narrowly. Most were measured by only one laboratory each, 17 have pure silicon as one side, and only three differ in tin, by up to 10%. The four barriers for electrons all join silicon to alloys with at most 35% germanium, so those in germanium-rich or tin alloys are unchecked, as are junctions of germanium with its tin alloys, the (110) face and the gaps.", "properties": {"barrier for holes": {"bar": "met", "least_change_taken_as_resolved": "0.2 eV"}, "barrier for electrons": {"bar": "missed, with only four measured junctions against the six needed, though those were 0.05 eV off on average", "least_change_taken_as_resolved": "0.2 eV"}}}, "limits": "The atoms are at rest and the interfaces abrupt. Each layer is taken as coherent and uniform, whether or not it could be grown so. This method's gaps are mostly too small, by up to about 0.3 eV in cubic III–V compounds, 0.5 in cubic II–VI ones and 0.9 in ZnO, so it can close a narrow gap that is really open. Against the centre of the top levels in cells of 256 atoms, in r²SCAN without spin–orbit coupling, an alloy's valence edge was mostly within 0.04 eV, but up to 0.12 too low in alloys of very unlike anions, whose highest, partly localised level lay up to 0.18 above it. The small cell also mixes the valleys, so the conduction edge can lie 0.3 eV above the cell's lowest level, and is then uncertain by about 0.1.", "definition": "A barrier is the step in energy that a carrier meets in passing from the first layer into the second, as the mean of the superlattice's two interfaces. For electrons it is the second layer's conduction edge less the first's, and for holes the first layer's valence edge less the second's.", "barriers_eV": {"HSE06": {"electrons": 0.241, "holes": -0.126}, "HSE06 with spin–orbit coupling": {"electrons": 0.241, "holes": -0.127}}, "alignment_as_calculated": "of type II, with electrons in the first layer and holes in the second, whose edges lie 0.47 eV apart, though its smaller barrier is near enough to zero for the method's error to change the type", "first_layer": {"material": "Si0.875Sn0.125", "cell": "one special quasirandom structure of 32 atoms", "unstrained_a_by_Vegards_law_A": 5.569, "mean_strain_in_plane_percent": -2.46, "strain_along_growth_axis_percent": 1.78, "mean_tensile_stress_in_plane_GPa": -4.2, "mean_bond_lengths_A": {"Si–Si": 2.349, "Si–Sn": 2.513, "Sn–Sn": 2.675}, "band_gap_eV": {"HSE06": 0.666, "HSE06 with spin–orbit coupling": 0.6}, "HSE06_valleys_above_conduction_edge_eV": {"Δ": [0.0, 0.0, 0.3], "X": [0.06, 0.08, 0.33], "L": [0.98, 0.96, 0.97, 0.95], "Γ": [1.91]}, "splitting_of_top_two_valence_bands_from_its_parents_under_this_strain_eV": 0.103, "small_cells_own_highest_level_above_the_valence_edge_eV": 0.074, "structure_before_relaxing": {"cell_A": [[7.682, 0.0, 0.0], [0.0, 7.682, 0.0], [0.0, 0.0, 11.402]], "symbols": ["Si", "Si", "Si", "Si", "Si", "Si", "Si", "Si", "Si", "Si", "Si", "Si", "Si", "Si", "Si", "Si", "Si", "Si", "Si", "Sn", "Si", "Sn", "Si", "Sn", "Si", "Si", "Si", "Si", "Si", "Si", "Sn", "Si"], "positions_A": [[0.0, 0.0, 0.713], [1.92, 0.0, 2.138], [1.92, 1.92, 3.563], [0.0, 1.92, 4.988], [0.0, 0.0, 6.414], [1.92, 0.0, 7.839], [1.92, 1.92, 9.264], [0.0, 1.92, 10.689], [0.0, 3.841, 0.713], [1.92, 3.841, 2.138], [1.92, 5.762, 3.563], [0.0, 5.762, 4.988], [0.0, 3.841, 6.414], [1.92, 3.841, 7.839], [1.92, 5.762, 9.264], [0.0, 5.762, 10.689], [3.841, 0.0, 0.713], [5.762, 0.0, 2.138], [5.762, 1.92, 3.563], [3.841, 1.92, 4.988], [3.841, 0.0, 6.414], [5.762, 0.0, 7.839], [5.762, 1.92, 9.264], [3.841, 1.92, 10.689], [3.841, 3.841, 0.713], [5.762, 3.841, 2.138], [5.762, 5.762, 3.563], [3.841, 5.762, 4.988], [3.841, 3.841, 6.414], [5.762, 3.841, 7.839], [5.762, 5.762, 9.264], [3.841, 5.762, 10.689]]}, "structure_after_relaxing": {"cell_A": [[7.682, 0.0, 0.0], [0.0, 7.682, 0.0], [0.0, 0.0, 11.337]], "symbols": ["Si", "Si", "Si", "Si", "Si", "Si", "Si", "Si", "Si", "Si", "Si", "Si", "Si", "Si", "Si", "Si", "Si", "Si", "Si", "Sn", "Si", "Sn", "Si", "Sn", "Si", "Si", "Si", "Si", "Si", "Si", "Sn", "Si"], "positions_A": [[0.022, 0.008, 0.709], [1.881, -0.017, 2.157], [1.805, 1.936, 3.423], [0.037, 1.94, 4.902], [0.134, -0.009, 6.211], [1.866, -0.045, 7.789], [1.812, 1.916, 9.1], [0.033, 1.945, 10.637], [0.04, 3.846, 0.728], [1.882, 3.853, 2.15], [1.901, 5.735, 3.541], [0.022, 5.739, 4.922], [0.03, 3.849, 6.32], [1.886, 3.876, 7.799], [1.89, 5.758, 9.248], [0.132, 5.757, 10.758], [3.821, -0.079, 0.844], [5.802, -0.039, 2.128], [5.877, 1.918, 3.444], [3.81, 1.935, 4.911], [3.69, -0.117, 6.35], [5.795, 0.062, 7.685], [5.891, 2.046, 9.193], [3.829, 1.938, 10.638], [3.808, 3.926, 0.863], [5.803, 3.876, 2.128], [5.782, 5.758, 3.57], [3.819, 5.726, 4.937], [3.827, 3.931, 6.459], [5.81, 3.798, 7.696], [5.758, 5.665, 9.367], [3.687, 5.753, 10.778]]}}, "second_layer": {"material": "Si0.40625Ge0.59375", "cell": "one special quasirandom structure of 32 atoms", "unstrained_a_by_Vegards_law_A": 5.561, "mean_strain_in_plane_percent": -2.32, "strain_along_growth_axis_percent": 1.48, "mean_tensile_stress_in_plane_GPa": -3.8, "mean_bond_lengths_A": {"Ge–Ge": 2.416, "Si–Ge": 2.373, "Si–Si": 2.342}, "band_gap_eV": {"HSE06": 0.78, "HSE06 with spin–orbit coupling": 0.713}, "HSE06_valleys_above_conduction_edge_eV": {"Δ": [0.0, 0.0, 0.33], "X": [0.15, 0.14, 0.42], "L": [0.51, 0.53, 0.53, 0.53], "Γ": [1.61]}, "splitting_of_top_two_valence_bands_from_its_parents_under_this_strain_eV": 0.105, "small_cells_own_highest_level_above_the_valence_edge_eV": 0.003, "structure_before_relaxing": {"cell_A": [[7.682, 0.0, 0.0], [0.0, 7.682, 0.0], [0.0, 0.0, 11.37]], "symbols": ["Si", "Si", "Ge", "Ge", "Ge", "Si", "Si", "Ge", "Ge", "Ge", "Ge", "Ge", "Ge", "Si", "Ge", "Ge", "Si", "Ge", "Si", "Ge", "Ge", "Si", "Ge", "Si", "Si", "Ge", "Ge", "Si", "Ge", "Ge", "Si", "Si"], "positions_A": [[0.0, 0.0, 0.711], [1.92, 0.0, 2.132], [1.92, 1.92, 3.553], [0.0, 1.92, 4.974], [0.0, 0.0, 6.396], [1.92, 0.0, 7.817], [1.92, 1.92, 9.238], [0.0, 1.92, 10.659], [0.0, 3.841, 0.711], [1.92, 3.841, 2.132], [1.92, 5.762, 3.553], [0.0, 5.762, 4.974], [0.0, 3.841, 6.396], [1.92, 3.841, 7.817], [1.92, 5.762, 9.238], [0.0, 5.762, 10.659], [3.841, 0.0, 0.711], [5.762, 0.0, 2.132], [5.762, 1.92, 3.553], [3.841, 1.92, 4.974], [3.841, 0.0, 6.396], [5.762, 0.0, 7.817], [5.762, 1.92, 9.238], [3.841, 1.92, 10.659], [3.841, 3.841, 0.711], [5.762, 3.841, 2.132], [5.762, 5.762, 3.553], [3.841, 5.762, 4.974], [3.841, 3.841, 6.396], [5.762, 3.841, 7.817], [5.762, 5.762, 9.238], [3.841, 5.762, 10.659]]}, "structure_after_relaxing": {"cell_A": [[7.682, 0.0, 0.0], [0.0, 7.682, 0.0], [0.0, 0.0, 11.286]], "symbols": ["Si", "Si", "Ge", "Ge", "Ge", "Si", "Si", "Ge", "Ge", "Ge", "Ge", "Ge", "Ge", "Si", "Ge", "Ge", "Si", "Ge", "Si", "Ge", "Ge", "Si", "Ge", "Si", "Si", "Ge", "Ge", "Si", "Ge", "Ge", "Si", "Si"], "positions_A": [[0.024, -0.001, 0.719], [1.932, -0.008, 2.062], [1.927, 1.886, 3.486], [-0.023, 1.912, 4.922], [-0.003, 0.004, 6.411], [1.936, 0.024, 7.786], [1.956, 1.916, 9.161], [0.034, 1.887, 10.569], [-0.005, 3.842, 0.695], [1.959, 3.85, 2.084], [1.955, 5.797, 3.511], [0.012, 5.769, 4.946], [0.027, 3.835, 6.382], [1.934, 3.816, 7.79], [1.951, 5.764, 9.164], [-0.022, 5.796, 10.573], [3.818, 0.003, 0.673], [5.752, 0.025, 2.083], [5.753, 1.914, 3.515], [3.862, 1.908, 4.926], [3.843, -0.022, 6.376], [5.745, -0.026, 7.791], [5.728, 1.888, 9.188], [3.81, 1.914, 10.591], [3.845, 3.839, 0.648], [5.722, 3.815, 2.107], [5.728, 5.766, 3.539], [3.829, 5.774, 4.95], [3.814, 3.862, 6.346], [5.75, 3.87, 7.797], [5.732, 5.794, 9.192], [3.86, 5.77, 10.595]]}}, "superlattice_before_relaxing": {"cell_A": [[7.682, 0.0, 0.0], [0.0, 7.682, 0.0], [0.0, 0.0, 33.934]], "symbols": ["Si", "Si", "Si", "Si", "Si", "Si", "Si", "Si", "Si", "Si", "Si", "Si", "Si", "Si", "Si", "Si", "Si", "Si", "Si", "Sn", "Si", "Sn", "Si", "Sn", "Si", "Si", "Si", "Si", "Si", "Si", "Sn", "Si", "Si", "Si", "Si", "Si", "Si", "Si", "Si", "Si", "Si", "Si", "Si", "Sn", "Si", "Si", "Si", "Si", "Si", "Si", "Ge", "Ge", "Ge", "Si", "Si", "Ge", "Ge", "Ge", "Ge", "Ge", "Ge", "Si", "Ge", "Ge", "Si", "Ge", "Si", "Ge", "Ge", "Si", "Ge", "Si", "Si", "Ge", "Ge", "Si", "Ge", "Ge", "Si", "Si", "Si", "Si", "Ge", "Ge", "Ge", "Ge", "Ge", "Ge", "Si", "Ge", "Si", "Ge", "Si", "Ge", "Ge", "Si"], "positions_A": [[0.022, 0.008, 0.709], [1.881, 7.665, 2.157], [1.805, 1.936, 3.423], [0.037, 1.94, 4.902], [0.134, 7.673, 6.211], [1.866, 7.637, 7.789], [1.812, 1.916, 9.1], [0.033, 1.945, 10.637], [0.04, 3.846, 0.728], [1.882, 3.853, 2.15], [1.901, 5.735, 3.541], [0.022, 5.739, 4.922], [0.03, 3.849, 6.32], [1.886, 3.876, 7.799], [1.89, 5.758, 9.248], [0.132, 5.757, 10.758], [3.821, 7.603, 0.844], [5.802, 7.643, 2.128], [5.877, 1.918, 3.444], [3.81, 1.935, 4.911], [3.69, 7.565, 6.35], [5.795, 0.062, 7.685], [5.891, 2.046, 9.193], [3.829, 1.938, 10.638], [3.808, 3.926, 0.863], [5.803, 3.876, 2.128], [5.782, 5.758, 3.57], [3.819, 5.726, 4.937], [3.827, 3.931, 6.459], [5.81, 3.798, 7.696], [5.758, 5.665, 9.367], [3.687, 5.753, 10.778], [0.022, 0.008, 12.046], [1.881, 7.665, 13.494], [1.805, 1.936, 14.76], [0.037, 1.94, 16.239], [0.04, 3.846, 12.064], [1.882, 3.853, 13.487], [1.901, 5.735, 14.877], [0.022, 5.739, 16.259], [3.821, 7.603, 12.181], [5.802, 7.643, 13.465], [5.877, 1.918, 14.781], [3.81, 1.935, 16.248], [3.808, 3.926, 12.2], [5.803, 3.876, 13.464], [5.782, 5.758, 14.907], [3.819, 5.726, 16.273], [0.024, 7.681, 17.724], [1.932, 7.674, 19.066], [1.927, 1.886, 20.491], [7.659, 1.912, 21.927], [7.679, 0.004, 23.416], [1.936, 0.024, 24.791], [1.956, 1.916, 26.166], [0.034, 1.887, 27.574], [7.677, 3.842, 17.699], [1.959, 3.85, 19.089], [1.955, 5.797, 20.516], [0.012, 5.769, 21.951], [0.027, 3.835, 23.387], [1.934, 3.816, 24.795], [1.951, 5.764, 26.169], [7.66, 5.796, 27.578], [3.818, 0.003, 17.678], [5.752, 0.025, 19.088], [5.753, 1.914, 20.52], [3.862, 1.908, 21.931], [3.843, 7.66, 23.381], [5.745, 7.656, 24.796], [5.728, 1.888, 26.193], [3.81, 1.914, 27.596], [3.845, 3.839, 17.653], [5.722, 3.815, 19.112], [5.728, 5.766, 20.544], [3.829, 5.774, 21.955], [3.814, 3.862, 23.351], [5.75, 3.87, 24.802], [5.732, 5.794, 26.197], [3.86, 5.77, 27.6], [0.024, 7.681, 29.01], [1.932, 7.674, 30.353], [1.927, 1.886, 31.777], [7.659, 1.912, 33.213], [7.677, 3.842, 28.986], [1.959, 3.85, 30.375], [1.955, 5.797, 31.802], [0.012, 5.769, 33.237], [3.818, 0.003, 28.964], [5.752, 0.025, 30.374], [5.753, 1.914, 31.806], [3.862, 1.908, 33.217], [3.845, 3.839, 28.939], [5.722, 3.815, 30.398], [5.728, 5.766, 31.83], [3.829, 5.774, 33.241]]}, "superlattice_after_relaxing": {"cell_A": [[7.682, 0.0, 0.0], [0.0, 7.682, 0.0], [0.0, 0.0, 33.934]], "symbols": ["Si", "Si", "Si", "Si", "Si", "Si", "Si", "Si", "Si", "Si", "Si", "Si", "Si", "Si", "Si", "Si", "Si", "Si", "Si", "Sn", "Si", "Sn", "Si", "Sn", "Si", "Si", "Si", "Si", "Si", "Si", "Sn", "Si", "Si", "Si", "Si", "Si", "Si", "Si", "Si", "Si", "Si", "Si", "Si", "Sn", "Si", "Si", "Si", "Si", "Si", "Si", "Ge", "Ge", "Ge", "Si", "Si", "Ge", "Ge", "Ge", "Ge", "Ge", "Ge", "Si", "Ge", "Ge", "Si", "Ge", "Si", "Ge", "Ge", "Si", "Ge", "Si", "Si", "Ge", "Ge", "Si", "Ge", "Ge", "Si", "Si", "Si", "Si", "Ge", "Ge", "Ge", "Ge", "Ge", "Ge", "Si", "Ge", "Si", "Ge", "Si", "Ge", "Ge", "Si"], "positions_A": [[-0.008, -0.042, 0.748], [1.907, 7.642, 2.107], [1.81, 1.946, 3.34], [0.063, 1.943, 4.866], [0.147, 7.666, 6.169], [1.864, 7.635, 7.767], [1.809, 1.918, 9.074], [0.039, 1.954, 10.618], [-0.017, 3.87, 0.716], [1.909, 3.869, 2.039], [1.934, 5.718, 3.491], [0.034, 5.73, 4.865], [0.04, 3.852, 6.285], [1.883, 3.877, 7.777], [1.889, 5.756, 9.224], [0.141, 5.752, 10.743], [3.857, 7.656, 0.786], [5.785, 7.651, 2.148], [5.88, 1.918, 3.455], [3.789, 1.938, 4.88], [3.685, 7.569, 6.328], [5.803, 0.063, 7.655], [5.895, 2.05, 9.172], [3.824, 1.95, 10.615], [3.865, 3.857, 0.741], [5.781, 3.859, 2.128], [5.756, 5.75, 3.557], [3.815, 5.718, 4.933], [3.824, 3.923, 6.444], [5.817, 3.797, 7.668], [5.759, 5.661, 9.35], [3.678, 5.744, 10.761], [0.027, 0.014, 12.016], [1.88, 7.68, 13.474], [1.806, 1.906, 14.811], [-0.027, 1.887, 16.226], [0.056, 3.847, 12.064], [1.874, 3.853, 13.541], [1.892, 5.784, 14.895], [-0.013, 5.799, 16.259], [3.81, 7.605, 12.145], [5.796, 7.646, 13.408], [5.868, 1.913, 14.718], [3.862, 1.914, 16.254], [3.785, 3.927, 12.205], [5.803, 3.886, 13.434], [5.787, 5.778, 14.86], [3.849, 5.777, 16.242], [0.0, 7.686, 17.647], [1.899, 7.661, 19.041], [1.923, 1.886, 20.463], [7.659, 1.911, 21.92], [7.68, 0.022, 23.447], [1.942, 0.03, 24.814], [1.961, 1.916, 26.195], [0.039, 1.886, 27.608], [7.665, 3.84, 17.614], [1.924, 3.868, 19.07], [1.911, 5.803, 20.524], [0.019, 5.771, 22.015], [0.03, 3.818, 23.415], [1.939, 3.809, 24.817], [1.953, 5.763, 26.192], [7.662, 5.795, 27.612], [3.833, -0.117, 17.74], [5.778, -0.006, 19.103], [5.755, 1.919, 20.497], [3.86, 1.909, 21.916], [3.84, 7.661, 23.383], [5.738, 7.659, 24.817], [5.723, 1.886, 26.225], [3.807, 1.912, 27.629], [3.854, 3.965, 17.709], [5.755, 3.85, 19.115], [5.765, 5.766, 20.591], [3.818, 5.776, 21.944], [3.809, 3.863, 23.351], [5.743, 3.866, 24.821], [5.731, 5.794, 26.222], [3.86, 5.768, 27.632], [0.032, 7.681, 29.052], [1.94, 7.672, 30.41], [1.931, 1.886, 31.845], [7.655, 1.906, 33.289], [7.68, 3.84, 29.032], [1.968, 3.846, 30.426], [1.975, 5.791, 31.862], [-0.011, 5.766, 33.238], [3.812, 0.005, 28.998], [5.746, 0.032, 30.401], [5.753, 1.902, 31.861], [3.872, 1.899, 33.303], [3.844, 3.833, 28.973], [5.715, 3.801, 30.44], [5.711, 5.771, 31.843], [3.856, 5.774, 33.322]]}, "run_times": ["r²SCAN+rVV10 relaxation of a strained layer in VASP, 2 runs (32 atoms): 1,162 to 1,501 s each on 16 vCPUs (AMD EPYC).", "r²SCAN and HSE06 levels of a strained layer in VASP, 2 runs (32 atoms): 790 to 2,318 s each on 16 vCPUs (AMD EPYC).", "r²SCAN levels of a strained layer, without and with spin–orbit coupling, in VASP, 2 runs (32 atoms): 375 to 654 s each on 16 vCPUs (AMD EPYC, Intel Xeon).", "r²SCAN relaxation of the superlattice in VASP (96 atoms): 954 s on 60 vCPUs (Intel Xeon)."]}